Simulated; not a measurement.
{"material": "A free film of tetragonal (P4₂/nmc) Hf0.5Zr0.5O2 with (001) faces, 2 layers of cations thick, with its lattice free, bare", "series": ["A free film of tetragonal (P4₂/nmc) Hf0.5Zr0.5O2 with (001) faces, 2 layers of cations thick, bare. What changes is the strain.", "A free film of tetragonal (P4₂/nmc) Hf0.5Zr0.5O2 with (001) faces, with its lattice free, bare. What changes is the thickness.", "A free film of a compound in the phase tetragonal (P4₂/nmc) with (001) faces, 2 layers of cations thick, with its lattice free, bare. What changes is the compound.", "A free film of Hf0.5Zr0.5O2 with faces that come from the fluorite cube's {100}, 2 layers of cations thick, with its lattice free, bare. What changes is the phase and its face."], "method": "Plane-wave PAW DFT in VASP 6.6.1, with static nuclei and a 600 eV cutoff, on a neutral periodic film of Zr2Hf2O8 with 14 Å of vacuum and a dipole correction. It was cut from the crystal's r²SCAN+rVV10 structure (indexed on a cell of 3.580, 3.580 and 5.181 Å at 90.0°, 90.0° and 90.0°), with a face of 5.063 × 5.063 Å at 90.0°. Hf and Zr fill alternate planes, which cross the film. Energies are on a 2×2 k-mesh that is shifted off Γ. Levels are on a 2×2 one with Γ, which can miss a band's edge, and so are HSE06's energies, as differences from r²SCAN+rVV10's. One-shot HSE06 is HSE06's energy and levels on r²SCAN+rVV10's orbitals, without self-consistency. There is no vibrational energy, substrate or electrode. It began as the film that was found at that lattice with the help of the learned potential PET-MAD, whose search is in its own record, and r²SCAN+rVV10 then relaxed its atoms and its face's cell, with steps from PET-MAD. Areas are those before that, and its bonds are compared with the crystal's with that strain undone. Every atom was free, with no symmetry. The other functionals' values are single points on that structure and on its crystal's. By our own marks, a film keeps its phase if at most a twentieth of its middle layers' bonds break, as few are new, and as vectors they lie within 0.3 Å of the crystal's on average, and keep 40% of the differences between their lengths. A bond that moves by over 1.2 Å counts as broken.", "known_errors": ["r²SCAN+rVV10's bare surface energies, as means over Wulff shapes, against 17 measured on oxides, nearly all by calorimetry on powders: 28% off on average (our mark is 25%), and 7 are too large in size; the changes between them are 79% off (mark 50%), and 37 of 49 go the right way. This missed our marks. The measurements disagree too: monoclinic ZrO2 has 3.45 J/m² by its heat of solution (Radha et al., 2009), and 1.93 by that of adsorbing water (Drazin and Castro, 2015).", "r²SCAN+rVV10's shifts of the outer atoms, against 18 from diffraction on TiO2, Al2O3, MgO and ZnO: 64% off on average (our mark is 40%), and 12 are too large in size; 16 of 18 have the right sign. This missed our marks.", "The crystals' ionisation energies in HSE06, one-shot or self-consistent, against 9 from photoemission on oxides and GaN: 7% off on average (our mark is 10%), and 3 are too large in size; the changes between them are 71% off (mark 50%), and 24 of 27 go the right way. This missed our marks.", "A search with twice the effort, from another seed, found a lower form, by over 0.02 J/m², in 0 of 40 bare films that keep their phase. The largest gain was 0.00 J/m², or 0% of their mean surface energy.", "The records give the forms so found, but a film with no such start may have missed as much.", "In PBEsol, Quantum ESPRESSO's energies for each area differ from VASP's by 1.1% on average, in 82 of our bare films.", "On average over the 306 of our bare Hf0.5Zr0.5O2 films that had both, one-shot HSE06 differs from self-consistent HSE06 by 0.2% in the energy for each area, +0.05 eV (+0.6%) in the ionisation energy and +0.13 eV (+2.4%) in the gap."], "thickness_at_the_crystal's_density_nm": 0.52, "energies": {"about": "The film's energy over that of its crystal, for the area of its two faces, so it's their mean.", "surface_energy_J_per_m2": {"r²SCAN+rVV10": 0.992, "r²SCAN": 0.749, "PBEsol": 0.702, "LDA": 0.966, "one-shot HSE06": 0.586, "HSE06": 0.588, "spread_as_percent_of_the_main_value": 41}, "the_compound's_usual_phase": "monoclinic (P2₁/c)", "the_film's_energy_over_that_phase's_crystal_meV_per_cation": {"r²SCAN+rVV10": 888.0, "r²SCAN": 712.9, "PBEsol": 668.0, "LDA": 857.4, "one-shot HSE06": 593.9, "HSE06": 595.0}, "its_own_crystal's_part_of_that_meV_per_cation": {"r²SCAN+rVV10": 94.5, "r²SCAN": 113.7, "PBEsol": 106.7, "LDA": 84.5, "one-shot HSE06": 125.5, "HSE06": 124.3}}, "r²SCAN+rVV10_stress": {"principal_strains_percent": [9.64, -8.7], "energy_gained_by_freeing_the_lattice_meV_per_cation": 458.7}, "levels_eV": {"the_top's_vacuum_over_the_bottom's": {"r²SCAN+rVV10": 0.0, "r²SCAN": 0.0, "PBEsol": 0.0, "LDA": 0.0, "HSE06": 0.0}, "about_the_edges": "Against the vacuum beside each face. The film's own edges are its last filled and first empty levels, wherever in the film they lie. The crystal's edges are those of the bulk, placed by the mean potential at the middle layers' cations, so they leave out surface states and confinement.", "the_film's_own_edges": {"r²SCAN+rVV10": {"top": {"ionisation_energy": 8.65, "electron_affinity": 3.35}, "bottom": {"ionisation_energy": 8.66, "electron_affinity": 3.35}, "gap": 5.31}, "one-shot HSE06": {"top": {"ionisation_energy": 9.44, "electron_affinity": 2.85}, "bottom": {"ionisation_energy": 9.44, "electron_affinity": 2.86}, "gap": 6.58}, "HSE06": {"top": {"ionisation_energy": 9.44, "electron_affinity": 2.97}, "bottom": {"ionisation_energy": 9.44, "electron_affinity": 2.97}, "gap": 6.47}}, "the_crystal's_edges": {"r²SCAN+rVV10": {"top": {"ionisation_energy": 8.0, "electron_affinity": 3.19}, "bottom": {"ionisation_energy": 8.0, "electron_affinity": 3.19}, "gap": 4.81}, "one-shot HSE06": {"top": {"ionisation_energy": 8.71, "electron_affinity": 2.68}, "bottom": {"ionisation_energy": 8.72, "electron_affinity": 2.68}, "gap": 6.03}, "HSE06": {"top": {"ionisation_energy": 8.74, "electron_affinity": 2.8}, "bottom": {"ionisation_energy": 8.74, "electron_affinity": 2.8}, "gap": 5.94}}}, "r²SCAN+rVV10_structure": {"about": "Coordinations are Hoppe's effective ones, with their weighted bond lengths. An anion's charge is Bader's, with its hydrogens'. A face's anions are those down to 1.2 Å under its outer layer of cations.", "space_group_within_0.05_A": "P2/c", "its_cut_leaves_two_like_faces": true, "the_crystal": {"coordination": 6.7, "bond_A": 2.15, "bader_charge_e": 2.68, "anions": ["8 O on 4 cations at 2.22 Å, -1.34 e"]}, "layers_of_cations_from_the_top": {"coordination": [4.9, 4.9], "bond_A": [2.049, 2.049], "bader_charge_e": [2.6, 2.6]}, "spacings_between_them_A": [2.402], "their_changes_from_the_crystal's_percent": [-7.3], "each_face's_anions_and_any_foreign_ones_inside": {"top": ["2 O on 2 cations at 1.95 Å, -1.22 e", "2 O on 4 cations at 2.22 Å, -1.38 e"], "bottom": ["2 O on 2 cations at 1.96 Å, -1.22 e", "2 O on 4 cations at 2.22 Å, -1.38 e"]}, "cell_A": [[5.087, 0.464, 0.0], [0.464, 5.086, 0.0], [0.0, 0.0, 18.5]], "fractional_positions": {"O": "0.7506 0.2436 0.6229; 0.2486 0.7523 0.6229; 0.7526 0.7451 0.5259; 0.2465 0.2507 0.5259; 0.7526 0.2451 0.4741; 0.2465 0.7506 0.4741; 0.7506 0.7436 0.3771; 0.2486 0.2522 0.3771", "Zr": "0.4995 0.4979 0.5666; 0.4995 0.9978 0.4334", "Hf": "0.9996 0.9979 0.5632; 0.9996 0.4979 0.4367"}}, "run_times": ["a crystal's r²SCAN+rVV10 relaxation in VASP, with steps from PET-MAD, 6 runs (12 to 24 atoms): 246 to 776 s each on 16 vCPUs (AMD EPYC, Intel Xeon).", "a search of the faces with the learned potential PET-MAD, 2 runs (12 atoms): 76 to 249 s each on 16 vCPUs (Intel Xeon).", "a film's r²SCAN+rVV10 relaxation in VASP, with steps from PET-MAD, 6 runs (12 atoms): 144 to 695 s each on 8 vCPUs (AMD EPYC, Intel Xeon).", "a film's single points in VASP, in r²SCAN+rVV10, r²SCAN, PBEsol and the LDA, with Bader's charges by critic2 (12 atoms): 220 s on 8 vCPUs (AMD EPYC).", "a film's one-shot HSE06 single point in VASP, after one in r²SCAN+rVV10 (12 atoms): 109 s on 16 vCPUs (AMD EPYC).", "a film's HSE06 single point in VASP, after one in r²SCAN+rVV10 (12 atoms): 381 s on 16 vCPUs (Intel Xeon).", "a crystal's single points in VASP, in r²SCAN+rVV10, r²SCAN, PBEsol and the LDA, with Bader's charges by critic2 (12 atoms): 248 s on 8 vCPUs (AMD EPYC).", "a crystal's one-shot HSE06 single point in VASP, after one in r²SCAN+rVV10, 3 runs (12 atoms): 81 to 210 s each on 8 vCPUs (AMD EPYC, Intel Xeon).", "a crystal's HSE06 single point in VASP, after one in r²SCAN+rVV10 (12 atoms): 675 s on 16 vCPUs (Intel Xeon).", "a crystal's single points in VASP, in r²SCAN+rVV10, r²SCAN, PBEsol and the LDA, with Bader's charges by critic2, 2 runs (12 atoms): 173 to 322 s each on 16 vCPUs (AMD EPYC).", "a crystal's HSE06 single point in VASP, after one in r²SCAN+rVV10, 2 runs (12 atoms): 929 to 1,225 s each on 32 vCPUs (AMD EPYC)."]}